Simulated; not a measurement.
{"formula": "Ti3Pd2Zn", "space_group": "P4mm", "property": "Bader charges", "method": {"name": "r²SCAN, with Bader's analysis of an all-electron density by linearised augmented plane waves (LAPW), on the structure that was relaxed by PAW", "program": "The DFT code, after a first analysis in the DFT code", "known_error": "LAPW is used since a first analysis by PAW showed a very flat density between the atoms. There a small change of the density can create, remove or multiply the electrons outside the atoms, and the DFT code warns that even a small error or strain can change an atom's charge by over 1 e. We give no figure for LAPW's own error, and these values are for one functional, one volume and one k-mesh, and for its default basis. A larger basis can still change or remove a faint maximum."}, "notes": ["Sites are numbered by element in the order of the structure's list, and are given only where an element's atoms differ by 0.05 e or more.", "A Bader charge is not an oxidation state: in a salt it's usually smaller, and in an alloy it also counts how the atoms share the space.", "Our own script averages the atoms' charges, and gives any maximum of the density on a bond between two like atoms of a non-metal or metalloid to those atoms.", "Electrons between the atoms, as in an electride, count as an atom's unless the density has a maximum there.", "The remaining notes are on the crystal's structure and ground state.", "r²SCAN can give a metal moments that are too large, or that the real one lacks, and can choose the wrong order."], "caution": "The crystal's structure or ground state is in some doubt; see the notes after the results.", "values": {"mean_charges_e": {"Ti": 1.0, "Pd": -1.24, "Zn": -0.33}, "charges_of_unlike_sites_e": {"Ti1": 1.24, "Ti2": 0.8, "Ti3": 0.95, "Pd1": -1.06, "Pd2": -1.42}, "mean_basin_volumes_Å3": {"Ti": 12.1, "Pd": 20.3, "Zn": 15.1}, "electrons_outside_the_atoms_per_formula_unit": 0.19}, "structure": {"cell": {"a": 3.093, "c": 9.721}, "sites": [["Ti", "1a", 0, 0, 0], ["Ti", "1a", 0, 0, 0.3423], ["Ti", "1b", 0.5, 0.5, 0.5214], ["Pd", "1a", 0, 0, 0.6809], ["Pd", "1b", 0.5, 0.5, 0.1776], ["Zn", "1b", 0.5, 0.5, 0.8324]], "relaxed_in": "r²SCAN", "starting_structure": "a calculated one from the Open Quantum Materials Database"}, "ground_state": {"method": "r²SCAN", "program": "dft", "energy_above_hull_meV_per_atom": 30, "magnetic_order": "ferromagnetic", "kind_of_order_is_decided_in_this_method": false}, "notes_on_the_results": {"notes": ["The density has maxima away from the nuclei, whose 0.19 electrons per formula unit belong to no atom.", "Those maxima are faint: on the way to a nearby nucleus the density falls by at most 0.2%. The charges of a formula unit's atoms add up to the electrons outside the atoms, and so depend on them too.", "A run by PAW on the same build, with a cutoff of 700 eV, has 0.18 electrons per formula unit outside the atoms, and the same charges within 0.01 e.", "The LAPW run was spin-polarised, and its cell of 6 atoms ended with an absolute magnetisation of 1.14 μB, for the first analysis's 1.13.", "The remaining notes are on the crystal's structure and ground state.", "The magnetic order is undecided, since the lowest states are too close to rank with confidence."]}, "run_times": {"this_property": ["r²SCAN single point with Bader charges (6 atoms, 968 k-points, spin-polarised): 96 s on 4 vCPUs (AMD EPYC).", "r²SCAN all-electron LAPW single point with Bader charges (6 atoms, 968 k-points, spin-polarised): 7.6 min on 4 vCPUs (Intel Xeon).", "r²SCAN single point with Bader charges (6 atoms, 968 k-points, spin-polarised, 700 eV cutoff): 2.9 min on 4 vCPUs (Intel Xeon).", "Together these used 48 vCPU-minutes."]}}